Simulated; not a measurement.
{"material": "AlN with Be on 16.7% of the cation sites and Hf on 16.7% of the cation sites, stress-free", "series": ["AlN with 8 X on cation sites and 8 Hf on cation sites, in a cell of 48 formula units, stress-free: the element X changes", "AlN with 8 Be on cation sites and 8 X on cation sites, in a cell of 48 formula units, stress-free: the element X changes", "AlN with n Be on cation sites and n Hf on cation sites, in a cell of 48 formula units, stress-free: the number n changes"], "method": "Plane-wave PAW DFT in our DFT code, with static nuclei, in a neutral periodic cell of 48 formula units, Al32Be8Hf8N48. Structures were searched with the learned potential PET-MAD, which also proposed the steps, and relaxed on r²SCAN+rVV10's forces at the k-point (¼, ¼, ¼). Values in r²SCAN, PBEsol and LDA are each relaxed again in that functional, on its own lattice, and HSE06's are single points on the r²SCAN+rVV10 structures. Energies, gaps and charges are taken on four k-points that include Γ, after a search for lower electronic states, which also tries spin in the main method, and in the others if the gap is narrow. A gap is between the last filled and the first empty level there, a defect's included. The smooth cutoff is centred at 570 eV, or 510 eV in HSE06. The cell's size and c/a are free, and it keeps its hexagonal or cubic shape. The cations are in one fixed quasi-random arrangement. Coordinations are Hoppe's effective ones, with their weighted bond lengths. The layered structure is the wurtzite's own cell, relaxed with each column's mean buckling held at zero, so it needn't be a minimum. Rock salt and zinc blende have a quasi-random arrangement of their own. Two cells' levels are lined up by the mean electrostatic potential at their N atoms. There is no vibrational, surface or interface energy.", "known_errors": ["The checks against measurements give mean differences, for r²SCAN+rVV10 unless another method is named. Our marks were set beforehand. A value's is in brackets, and changes between compositions or stresses have to be within 50% of their size, with 80% going the right way.", "The lattice constant a, against AlScN and GaScN films: 0.8% off on 13 values (mark 1%); the changes are 31% off; 9 of 9 go the right way. This met our marks.", "The ratio c/a, against AlScN, AlBN, GaScN and ZnMgO films: 0.9% off on 20 values (mark 1.5%); the changes are 33% off; 12 of 12 go the right way. This met our marks.", "The HSE06 gap, against AlScN, AlBN, AlYN and ZnMgO films: 12% off on 13 values (mark 10%); the changes are 39% off; 7 of 8 go the right way. This missed our marks.", "The dopant's share past which rock salt is lower than wurtzite, against where it first appears in films: 33% off on 4 values (mark 25%). This missed our marks. It's 49% against 35 to 40% in AlScN, 37% against 58% in ZnMgO, and 19% against 30% in AlCrN.", "Other dopants weren't checked, nor the effects of vacancies or strain.", "VASP's r²SCAN+rVV10 differs by 1% on 7 energies (of 339 meV per formula unit on average).", "In undoped crystals, on 33 energies (of 350 meV per formula unit on average), the differences from the RPA are 3% for r²SCAN+rVV10, 5% for r²SCAN, 9% for PBEsol, 6% for LDA and 4% for HSE06.", "A doped cell's stress-free phases are searched twice, the second time harder. So a lower form may remain.", "Another quasi-random arrangement of the dopants changed 36 energies between phases by 5% on average, and 27 meV per formula unit at most."], "energy_over_the_wurtzite_phase_meV_per_formula_unit": {"layered hexagonal (held flat)": {"r²SCAN+rVV10": 162.3, "r²SCAN": 169.6, "PBEsol": 131.5, "LDA": 131.1, "HSE06": 159.6, "methods_agree_on_the_sign": "yes"}, "rock salt": {"r²SCAN+rVV10": 225.0, "r²SCAN": 261.4, "PBEsol": 149.5, "LDA": 138.8, "HSE06": 219.9, "methods_agree_on_the_sign": "yes"}, "zinc blende": {"r²SCAN+rVV10": 59.7, "r²SCAN": 59.2, "PBEsol": 56.5, "LDA": 58.4, "HSE06": 65.9, "methods_agree_on_the_sign": "yes"}}, "lowest_of_these": {"r²SCAN+rVV10": "wurtzite", "r²SCAN": "wurtzite", "PBEsol": "wurtzite", "LDA": "wurtzite", "HSE06": "wurtzite"}, "changes": {"from": "AlN, stress-free", "the layered hexagonal (held flat) phase's energy over the wurtzite phase's, in meV per formula unit": {"r²SCAN+rVV10": -55.1, "r²SCAN": -57.8, "PBEsol": -53.2, "LDA": -50.1, "HSE06": -56.3, "methods_agree_on_the_sign": "yes"}, "the rock salt phase's energy over the wurtzite phase's, in meV per formula unit": {"r²SCAN+rVV10": -75.9, "r²SCAN": -80.8, "PBEsol": -59.2, "LDA": -55.2, "HSE06": -70.5, "methods_agree_on_the_sign": "yes"}, "the zinc blende phase's energy over the wurtzite phase's, in meV per formula unit": {"r²SCAN+rVV10": 11.8, "r²SCAN": 10.9, "PBEsol": 12.0, "LDA": 13.3, "HSE06": 13.6, "methods_agree_on_the_sign": "yes"}, "the wurtzite phase's gap, in eV": {"r²SCAN+rVV10": -1.98, "r²SCAN": -1.96, "PBEsol": -1.65, "LDA": -2.03, "HSE06": -1.95, "methods_agree_on_the_sign": "yes"}, "the wurtzite phase's last filled and first empty levels, in eV": {"HSE06": [0.79, -1.16]}}, "phases": {"wurtzite": {"search": "PET-MAD relaxed 51 starts, of which 51 kept this phase, and r²SCAN+rVV10 refined 2.", "r²SCAN+rVV10": {"a_A": 3.166, "c_A": 4.897, "c_over_a": 1.547, "mean_u": 0.3905, "least_and_most_buckling_of_a_column_A": [0.32, 0.7], "volume_per_cation_site_A3": 21.25, "by_element": {"Al": {"coordination": 4.0, "bond_A": 1.893, "bader_charge_e": 2.5}, "Be": {"coordination": 3.6, "bond_A": 1.809, "bader_charge_e": 1.73}, "Hf": {"coordination": 4.1, "bond_A": 2.042, "bader_charge_e": 2.33}, "N": {"coordination": 3.9, "bond_A": 1.901, "bader_charge_e": -2.34}}}, "r²SCAN": {"a_A": 3.17, "c_A": 4.907}, "PBEsol": {"a_A": 3.172, "c_A": 4.89}, "LDA": {"a_A": 3.147, "c_A": 4.848}, "gap_eV": {"r²SCAN+rVV10": 2.91, "r²SCAN": 2.94, "PBEsol": 2.46, "LDA": 2.39, "HSE06": 3.68}}, "layered hexagonal (held flat)": {"r²SCAN+rVV10": {"a_A": 3.306, "c_A": 4.319, "c_over_a": 1.306, "mean_u": 0.5, "least_and_most_buckling_of_a_column_A": [0.0, 0.0], "volume_per_cation_site_A3": 20.44, "by_element": {"Al": {"coordination": 4.3, "bond_A": 1.936, "bader_charge_e": 2.52}, "Be": {"coordination": 3.1, "bond_A": 1.806, "bader_charge_e": 1.74}, "Hf": {"coordination": 4.7, "bond_A": 2.07, "bader_charge_e": 2.34}, "N": {"coordination": 4.1, "bond_A": 1.939, "bader_charge_e": -2.36}}}, "r²SCAN": {"a_A": 3.31, "c_A": 4.329}, "PBEsol": {"a_A": 3.316, "c_A": 4.303}, "LDA": {"a_A": 3.292, "c_A": 4.262}, "gap_eV": {"r²SCAN+rVV10": 1.14, "r²SCAN": 1.17, "PBEsol": 0.82, "LDA": 0.71, "HSE06": 1.88}, "last_filled_and_first_empty_levels'_shifts_from_the_wurtzite_phase_eV": {"HSE06": [1.18, -0.61]}}, "rock salt": {"search": "PET-MAD relaxed 59 starts, of which 59 kept this phase, and r²SCAN+rVV10 refined 5.", "r²SCAN+rVV10": {"a_A": 4.147, "volume_per_cation_site_A3": 17.83, "by_element": {"Al": {"coordination": 5.8, "bond_A": 2.035, "bader_charge_e": 2.53}, "Hf": {"coordination": 5.8, "bond_A": 2.14, "bader_charge_e": 2.4}, "Be": {"coordination": 3.1, "bond_A": 1.758, "bader_charge_e": 1.74}, "N": {"coordination": 5.0, "bond_A": 2.002, "bader_charge_e": -2.38}}}, "r²SCAN": {"a_A": 4.155}, "PBEsol": {"a_A": 4.147}, "LDA": {"a_A": 4.113}, "gap_eV": {"r²SCAN+rVV10": 2.44, "r²SCAN": 2.47, "PBEsol": 1.94, "LDA": 1.89, "HSE06": 3.17}, "last_filled_and_first_empty_levels'_shifts_from_the_wurtzite_phase_eV": {"HSE06": [0.24, -0.28]}}, "zinc blende": {"search": "PET-MAD relaxed 51 starts, of which 51 kept this phase, and r²SCAN+rVV10 refined 2.", "r²SCAN+rVV10": {"a_A": 4.406, "volume_per_cation_site_A3": 21.38, "by_element": {"Al": {"coordination": 4.0, "bond_A": 1.895, "bader_charge_e": 2.49}, "Hf": {"coordination": 4.0, "bond_A": 2.03, "bader_charge_e": 2.29}, "Be": {"coordination": 3.8, "bond_A": 1.828, "bader_charge_e": 1.73}, "N": {"coordination": 3.9, "bond_A": 1.904, "bader_charge_e": -2.33}}}, "r²SCAN": {"a_A": 4.413}, "PBEsol": {"a_A": 4.409}, "LDA": {"a_A": 4.374}, "gap_eV": {"r²SCAN+rVV10": 2.84, "r²SCAN": 2.89, "PBEsol": 2.36, "LDA": 2.35, "HSE06": 3.52}, "last_filled_and_first_empty_levels'_shifts_from_the_wurtzite_phase_eV": {"HSE06": [-0.49, -0.64]}}}, "r²SCAN+rVV10_structure_of_the_wurtzite_phase": {"cell_A": [[9.498, 0.0, 0.0], [0.0, 10.967, 0.0], [0.0, 0.0, 9.794]], "fractional_positions": {"Al": "0.9900 0.0037 0.9994; 0.1681 0.2393 0.0032; 0.0051 0.1651 0.2523; 0.9935 0.0037 0.5014; 0.1693 0.2401 0.5031; 0.0031 0.1685 0.7510; 0.1783 0.4078 0.7493; 0.0003 0.6733 0.2516; 0.1670 0.9313 0.2474; 0.0011 0.4955 0.5105; 0.9856 0.6694 0.7493; 0.1707 0.9423 0.7516; 0.3313 0.1651 0.2526; 0.4978 0.3996 0.2486; 0.5002 0.2399 0.5187; 0.3392 0.4906 0.9972; 0.5068 0.7667 0.9871; 0.4938 0.9321 0.2492; 0.5045 0.7614 0.5119; 0.4913 0.9265 0.7550; 0.8299 0.2351 0.9974; 0.6622 0.1571 0.2504; 0.6629 0.9972 0.4987; 0.8316 0.2436 0.5057; 0.6701 0.1576 0.7479; 0.8243 0.4107 0.7495; 0.6593 0.5032 0.9874; 0.8331 0.9242 0.2435; 0.6664 0.4995 0.5143; 0.8287 0.7548 0.5024; 0.6632 0.6692 0.7594; 0.8272 0.9178 0.7604", "Be": "0.1750 0.4008 0.2573; 0.3357 0.0060 0.0032; 0.3436 0.0136 0.5111; 0.3235 0.1584 0.7531; 0.5053 0.4149 0.7577; 0.3578 0.6551 0.7644; 0.6659 0.9925 0.0038; 0.8284 0.7638 0.0010", "Hf": "0.0016 0.4971 0.9866; 0.1636 0.7629 0.9651; 0.1719 0.7621 0.5152; 0.4978 0.2378 0.9671; 0.3301 0.6650 0.2243; 0.3385 0.4938 0.4999; 0.8363 0.4110 0.2491; 0.6692 0.6733 0.2336", "N": "0.9990 0.0049 0.1926; 0.1649 0.2531 0.1972; 0.9968 0.1678 0.4443; 0.1568 0.4095 0.4416; 0.9936 0.0028 0.6943; 0.1698 0.2462 0.6935; 0.9985 0.1697 0.9435; 0.1810 0.4057 0.9402; 0.0115 0.5076 0.1956; 0.1546 0.7625 0.1901; 0.9958 0.6637 0.4494; 0.1622 0.9300 0.4417; 0.9998 0.4977 0.7081; 0.1612 0.7577 0.7256; 0.9766 0.6738 0.9400; 0.1659 0.9408 0.9429; 0.3297 0.0055 0.1865; 0.5012 0.2414 0.1874; 0.3376 0.1663 0.4453; 0.5172 0.4046 0.4423; 0.3336 0.0091 0.6842; 0.5031 0.2520 0.7139; 0.3174 0.1528 0.9344; 0.5010 0.4234 0.9349; 0.3306 0.4794 0.1988; 0.4983 0.7691 0.1838; 0.3457 0.6735 0.4368; 0.4944 0.9204 0.4442; 0.3377 0.5054 0.7039; 0.4932 0.7483 0.7047; 0.3463 0.6601 0.9607; 0.4950 0.9283 0.9453; 0.6651 0.9979 0.1909; 0.8321 0.2359 0.1921; 0.6667 0.1645 0.4462; 0.8330 0.4163 0.4576; 0.6651 0.9954 0.6893; 0.8337 0.2479 0.6957; 0.6805 0.1451 0.9392; 0.8192 0.4052 0.9490; 0.6546 0.4913 0.1849; 0.8466 0.7588 0.1889; 0.6645 0.6659 0.4471; 0.8319 0.9164 0.4398; 0.6633 0.5012 0.7044; 0.8259 0.7517 0.6922; 0.6715 0.6725 0.9572; 0.8287 0.9132 0.9508"}}, "notes_on_the_results": {"doubts": ["In the r²SCAN+rVV10 relaxation's own k-point and electronic state, the zinc blende phase lies at 57.6 meV per formula unit, and not 59.7."]}, "run_times": ["one phase's search with PET-MAD, and its r²SCAN+rVV10 relaxations in our DFT code, 6 runs (96 atoms): 173 to 1,089 s each on 8 vCPUs (AMD EPYC, Intel Xeon).", "one route's r²SCAN+rVV10 relaxations and elastic bands in our DFT code, with starts and steps from PET-MAD (96 atoms): 670 s on 8 vCPUs (AMD EPYC).", "r²SCAN+rVV10 single points in our DFT code, with a search for lower electronic states and Bader charges (96 atoms): 859 s on 8 vCPUs (Intel Xeon).", "the phases, bands and saddle relaxed again in r²SCAN, in our DFT code, with steps from PET-MAD (96 atoms): 600 s on 8 vCPUs (Intel Xeon).", "r²SCAN single points in our DFT code, with a search for lower electronic states (96 atoms): 261 s on 8 vCPUs (AMD EPYC 9755).", "the phases, bands and saddle relaxed again in PBEsol, in our DFT code, with steps from PET-MAD (96 atoms): 402 s on 8 vCPUs (Intel Xeon).", "PBEsol single points in our DFT code, with a search for lower electronic states (96 atoms): 73 s on 8 vCPUs (AMD EPYC 9755).", "the phases, bands and saddle relaxed again in LDA, in our DFT code, with steps from PET-MAD (96 atoms): 582 s on 8 vCPUs (AMD EPYC).", "LDA single points in our DFT code, with a search for lower electronic states (96 atoms): 176 s on 8 vCPUs (Intel Xeon).", "HSE06 single points in our DFT code, with a search for lower electronic states (96 atoms): 69 s on one H100."]}